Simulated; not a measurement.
{"formula": "CaMoB3", "space_group": "P2_1/m", "property": "Bader charges", "method": {"name": "r²SCAN, with Bader's analysis of the density", "program": "our DFT code", "known_error": "In our tests on over 100 crystals, our DFT code's and VASP's mean charges of an element differed by 0.01 e in the median, and by about 0.3 e at most, in perchlorates, where our DFT code's match a calculation with all the electrons."}, "notes": ["Sites are numbered by element in the order of the structure's list, and are given only where an element's atoms differ by 0.05 e or more.", "A Bader charge is not an oxidation state: in a salt it's usually smaller, and in an alloy it also counts how the atoms share the space.", "Our own script averages the atoms' charges, and gives any maximum of the density on a bond between two like atoms of a non-metal or metalloid to those atoms.", "Electrons between the atoms, as in an electride, count as an atom's unless the density has a maximum there."], "structure": {"cell": {"a": 5.482, "b": 3.1, "c": 6.95, "beta": 102.84}, "sites": [["Ca", "2e", 0.1693, 0.25, 0.207], ["Mo", "2e", 0.315, 0.25, 0.7157], ["B", "2e", 0.566, 0.25, 0.033], ["B", "2e", 0.5885, 0.25, 0.5077], ["B", "2e", 0.9165, 0.25, 0.5085]], "relaxed_in": "r²SCAN", "starting_structure": "a calculated one, made by putting other elements into a structure from the Materials Project or the Crystallography Open Database and relaxing it with the learned potential PET-OMat"}, "values": {"mean_charges_e": {"Ca": 1.23, "Mo": 0.77, "B": -0.67}, "charges_of_unlike_sites_e": {"B1": -0.83, "B2": -0.58, "B3": -0.59}, "mean_basin_volumes_Å3": {"Ca": 12.6, "Mo": 15.1, "B": 10.0}}, "ground_state": {"method": "r²SCAN", "program": "our DFT code", "energy_above_hull_meV_per_atom": 4, "magnetic_order": "none"}, "run_times": {"this_property": ["Our DFT code, r²SCAN single point with Bader charges (10 atoms, 770 k-points): 19 s on 16 vCPUs (AMD EPYC)."]}}